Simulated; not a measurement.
{"formula": "Ba8Rh3RuO16", "space_group": "I4/mmm", "property": "band gap", "method": {"name": "HSE06, without phonons or spin–orbit coupling", "program": "dft", "known_error": "In our tests HSE06 left no gap in two magnets that are measured to have one of about 1 eV or more."}, "notes": ["The calculation keeps the crystal's symmetry, so it could miss a gap that needs orbitals or charges to order, or atoms to pair.", "Spin–orbit coupling, which is left out, can open a gap in a partly filled 4d or 5d shell.", "The remaining notes are on the crystal's structure and ground state.", "Without a U, r²SCAN can turn an insulating oxide or halide with moments into a metal.", "The ground state leaves out spin–orbit coupling, which is strong on Rh and Ru, and can change or remove the moments, and with them the order and any gap.", "r²SCAN can give a metal moments that are too large, or that the real one lacks, and can choose the wrong order."], "caution": "The crystal's structure or ground state is in some doubt; see the notes after the results.", "values": {"band_gap_eV": 0.0}, "structure": {"cell": {"a": 5.667, "c": 26.669}, "sites": [["Ba", "4e", 0, 0, 0.1779], ["Ba", "4e", 0, 0, 0.3211], ["Ba", "8g", 0, 0.5, 0.0728], ["Rh", "2a", 0, 0, 0], ["Rh", "4d", 0, 0.5, 0.25], ["Ru", "2b", 0, 0, 0.5], ["O", "4e", 0, 0, 0.0779], ["O", "4e", 0, 0, 0.4251], ["O", "8f", 0.25, 0.25, 0.25], ["O", "8g", 0, 0.5, 0.173], ["O", "8h", 0.255, 0.255, 0]], "relaxed_in": "r²SCAN", "starting_structure": "a guess, made by putting other elements into another crystal's structure, and relaxing or resizing it with learned potentials"}, "ground_state": {"method": "r²SCAN", "program": "dft", "energy_above_hull_meV_per_atom": 0, "band_gap_eV": 0.0, "magnetic_order": "ferromagnetic", "kind_of_order_is_decided_in_this_method": false}, "notes_on_the_results": {"notes": ["The bands touch, cross or nearly do, so any gap is under 0.05 eV.", "The band edges aren't followed once the gap has closed, so how far the bands overlap or have crossed is unknown.", "It isn't counted as a half-metal in HSE06: the majority spin has a gap of 0.23 eV, but the Fermi level lies at or beyond its lower edge.", "The remaining notes are on the crystal's structure and ground state.", "The magnetic order is undecided, since the lowest states are too close to rank with confidence."]}, "run_times": {"this_property": ["HSE06 single point with band energies, 2 runs (28 atoms, 49 k-points, bands at 10 k-points, spin-polarised): 88 s to 1.8 min each on 32 vCPUs (AMD EPYC).", "PBEsol+U single point, 6 runs (28 atoms, 9 k-points, spin-polarised): 10 to 31 s each on 4 vCPUs (AMD EPYC), summing to 96 s.", "PBEsol+U search for the lowest filling of the orbitals (28 atoms, 9 k-points, spin-polarised, light settings): 3.8 min on 4 vCPUs (AMD EPYC).", "Together these used 2.1 vCPU-hours."]}}